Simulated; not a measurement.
{"formula": "Cd4Te3S", "space_group": "Pmn2_1", "property": "point defect", "of": {"defect": "S vacancy"}, "method": {"name": "r²SCAN+rVV10 supercell at one k-point, searched from several starting structures in PBEsol, corrected for its size, and set against HSE06's band edges", "program": "VASP 6.6.1, with our DFT code for the band edges and the permittivity, and pydefect 0.10.1 for the correction", "known_error": "Seven anion vacancies' levels were 0.6 eV from measured ones on average; formation energies were 0.5 eV off for Schottky and Frenkel pairs, nearly all in halides, and a like calculation of neutral oxygen vacancies was 0.8 eV off."}, "notes": ["Charges from +2 to −2 were calculated, in a supercell of 48 atoms whose images lie 10.7 Å apart. There, at one mean-value k-point, away from Γ, VASP relaxed 13 defect structures with PBEsol, and then, with r²SCAN+rVV10, the best at each charge that the defect held. A relaxation stops, often at its first step in the second functional, once it is predicted to gain under 4 meV more in the first or 8 meV in the second, and that gain is counted. One that runs out of steps may have up to 50 meV left. The size correction (after Kumagai and Oba) uses a static permittivity of 9.9 to 10.5 by axis.", "The remaining notes are on the crystal's structure and ground state.", "The gap in r²SCAN+rVV10 is typically 20 to 30% too narrow, by our tests.", "With spin–orbit coupling a gap in r²SCAN+rVV10 is usually too narrow, so it needn't be nearer the real one than the gap without."], "caution": "Some of these results are doubtful; see the notes after them.", "values": {"host_band_gap_eV": 1.64, "stable_charges": [2, 0], "transition_levels": [{"charges": "+2/0", "above_valence_band_eV": 0.51, "below_conduction_band_eV": 1.13}], "formation_energy_with_fermi_level_at_valence_band_top_eV": {"+2": 0.14, "+1": 1.17, "0": 1.16, "-1": 2.82, "-2": 4.66}, "formation_energy_with_fermi_level_in_mid_gap_eV": 1.16, "growth_for_these_energies": {"favours_the_defect": "most", "chemical_potentials_from_elements_at_0_K_eV": {"S": -1.57}, "in_equilibrium_with": ["the phases into which the crystal would decompose, in its place", "elemental Cd", "solid CdS from the Materials Project"]}, "opposite_growth": {"chemical_potentials_from_elements_at_0_K_eV": {"S": -0.54}, "in_equilibrium_with": ["the phases into which the crystal would decompose, in its place", "elemental Te", "solid CdS from the Materials Project", "solid CdTe from the Materials Project"], "adds_to_formation_energy_eV": 1.03}}, "structure": {"cell": {"a": 8.967, "b": 7.758, "c": 7.35}, "sites": [["Cd", "2a", 0, 0.1373, 0], ["Cd", "2a", 0, 0.8262, 0.4629], ["Cd", "4b", 0.2339, 0.6756, 0.0019], ["Te", "2a", 0, 0.1593, 0.6167], ["Te", "4b", 0.248, 0.3298, 0.1184], ["S", "2a", 0, 0.8284, 0.1166]], "relaxed_in": "r²SCAN+rVV10", "starting_structure": "a calculated one from the Alexandria database"}, "ground_state": {"method": "r²SCAN+rVV10", "program": "our DFT code", "energy_above_hull_meV_per_atom": 14, "magnetic_order": "none"}, "notes_on_the_results": {"notes": ["Aligned by the mean electrostatic potential, HSE06's valence-band top lies 0.24 eV below r²SCAN+rVV10's, and its conduction-band bottom 0.19 eV above r²SCAN+rVV10's, whose gap is 1.21 eV with the supercell's settings. These values leave out spin–orbit coupling, which narrows the ground state's gap by 0.19 eV. Unless it is said below, a deep level stays put while those edges move, so its depth changes by that edge's shift.", "The level (+2/0) takes more than one electron at once (negative U), and there the charge +1 lies 0.52 eV higher. No negative state was found to be stable in the gap (though the crossing (0/−1) lies only 0.03 eV inside the conduction band).", "At a charge of +2, its 4 nearest Cd (at first 2.55 Å away) move about 0.75 Å outwards. At a charge of 0, its 4 nearest Cd (at first 2.55 Å away) move about 0.45 Å inwards.", "At a charge of −2 it or the atoms near it can rearrange, but the best such structure that was found misses being stable by 0.22 eV where it comes nearest: its 4 nearest Cd (at first 2.55 Å away) move by 0.4 to 0.6 Å inwards.", "These energies put the crystal 14 meV per atom above its competing phases of other formulas, which is within the functional's error, so it is taken as level with them, which narrows the chemical potentials' range or fixes them.", "Not every starting structure settled in the search for a distortion that traps an electron at a charge of +2, so a lower state at a charge of +1 may have been missed.", "These further numbers aren't settled. At a charge of +1 the search for a trapped electron found one that is bound by 0.52 eV, but its level reached the gap's other edge, where this method can't follow it. The distortion that traps the electron costs 0.87 eV, so that its light would peak at 0.25 eV.", "The remaining notes are on the crystal's structure and ground state.", "The ground state's band edges weren't searched for again with spin–orbit coupling, so its gap with that may be too wide."]}, "run_times": {"this_property": ["Our DFT code, r²SCAN single point, 2 runs (16 atoms): 22 s (3×3×3 k-mesh) and 55 s (96 k-points) on 4 vCPUs (AMD EPYC).", "Our DFT code, r²SCAN single point with band energies (16 atoms, 3×3×3 k-mesh, bands at 57 k-points): 32 s on 16 vCPUs (AMD EPYC).", "Our DFT code, r²SCAN single point with band energies (16 atoms, 3×3×3 k-mesh, bands at 4 k-points): 27 s on 4 vCPUs (AMD EPYC).", "Our DFT code, HSE06 single point (16 atoms, 36 k-points): 2.6 min on 32 vCPUs (AMD EPYC).", "Our DFT code, r²SCAN single point with band energies (16 atoms, 54 k-points, bands at 4 k-points): 31 s on 4 vCPUs (AMD EPYC).", "Our DFT code, r²SCAN DFPT Γ-point phonons, permittivity and Born charges with their ground state (16 atoms, 54 k-points, 250-point k-mesh for the density and further k-points of its own for the field's response): 7.2 min on 16 vCPUs (AMD EPYC).", "pydefect, finite-size charge corrections, 17 runs: 2 to 4 s each on 4 vCPUs (Intel Xeon), summing to 36 s.", "Its runs, timed or not, include those on the perfect crystal, and any on an element, but not those behind its hull of competing phases."]}}